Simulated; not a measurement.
{"formula": "BaPd5Bi2", "space_group": "Immm", "property": "electric field gradients and quadrupole couplings", "method": {"name": "r²SCAN", "program": "our DFT code", "known_error": "In our tests on 74 crystals, 83 quadrupole couplings of various elements lay typically 10% from the measured ones, and within 25% four times in five, though small ones can be far off."}, "notes": ["The gradients are for atoms at rest. Vzz is the tensor's principal value of largest size. A coupling is the size of eQVzz/h, for the isotope's tabulated quadrupole moment Q (Stone, IAEA, INDC(NDS)-0833, 2021, and for Bi arXiv:2503.19488). A site's number counts its element's sites in the structure's order. The gradients are calculated with harder PAW data than usual, which can change the gradients at elements other than Bi by about a tenth.", "Spin–orbit coupling is left out, which can move the gradients at and beside Bi. In our tests it moved some heavy elements' by next to nothing, and Bi's in Bi₂Se₃ by over half."], "caution": "Some of these results are doubtful; see the notes after them.", "structure": {"cell": {"a": 4.312, "b": 7.216, "c": 11.316}, "sites": [["Ba", "2a", 0, 0, 0], ["Pd", "2d", 0.5, 0, 0.5], ["Pd", "8l", 0, 0.1882, 0.3752], ["Bi", "4j", 0.5, 0, 0.2615]], "relaxed_in": "r²SCAN", "starting_structure": "a calculated one from the Alexandria database"}, "values": {"sites": {"Ba": {"Vzz_1e21_V_per_m2": 4.67, "asymmetry": 0.11, "isotope": "137Ba", "quadrupole_coupling_size_MHz": 26.6, "highest_NQR_line_MHz": 13.3}, "Pd1": {"Vzz_1e21_V_per_m2": 3.11, "asymmetry": 0.07, "isotope": "105Pd", "quadrupole_coupling_size_MHz": 49.6, "highest_NQR_line_MHz": 14.9}, "Pd2": {"Vzz_1e21_V_per_m2": -3.82, "asymmetry": 0.27, "isotope": "105Pd", "quadrupole_coupling_size_MHz": 61.0, "highest_NQR_line_MHz": 18.0}, "Bi": {"Vzz_1e21_V_per_m2": -43.6, "asymmetry": 0.76, "Vzz_axis": "along c (towards a neighbouring Pd)", "isotope": "209Bi", "quadrupole_coupling_size_MHz": 445, "highest_NQR_line_MHz": 70.6}}}, "ground_state": {"method": "r²SCAN", "program": "our DFT code", "energy_above_hull_meV_per_atom": 66, "magnetic_order": "none"}, "notes_on_the_results": {"notes": ["By Löwdin's projections, Bi's p orbital along the axis of Vzz holds 1.20 electrons, and the two across it 1.04 each on average. These counts move charge from anions to cations, so they compare only between sites with like neighbours, and to about 0.03 electron. In our tests an imbalance of under 0.2 electron followed the gradient poorly.", "The gradient at Pd1 and Pd2 is what is left of large parts that cancel. In our repeats of gradients over 0.3 × 10²¹ V/m² that passed our other checks, our DFT code's and VASP's sizes differed by over a quarter at 3 of 36 sites of Pd and 12 of 55 of Pt.", "At Ba, Pd1 and Pd2, a coarser mesh of k-points may change the gradient by up to a quarter, or by 0.04 × 10²¹ V/m² where it is small."]}, "run_times": {"this_property": ["Our DFT code, r²SCAN single point with electric field gradients, 2 runs (8 atoms, 800 eV cutoff): 38 s (1,080 k-points) and 69 s (2,400 k-points) on 16 vCPUs (AMD EPYC).", "Our DFT code, r²SCAN single point (8 atoms, 540 k-points): 35 s on 4 vCPUs (AMD EPYC).", "Together these used 31 vCPU-minutes."]}}